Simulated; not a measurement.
{"formula": "VRu2Ir", "space_group": "P1", "property": "relaxed structure and formation energy", "method": {"name": "r²SCAN", "program": "dft", "known_error": "On alloys and other crystals with few anions or none in our tests, it missed measured formation enthalpies by 0.05 eV per atom and volumes by 1.5% on average. Its competing phases and elements may have used any of our builds. Put on one zero, their energies agreed within 0.13 meV per atom in nine of ten, but about one magnetic run in fifty ended in another state."}, "notes": ["A learned potential took the relaxation's first steps, and DFT finished it. No distortion of lower symmetry was looked for, except any that an order of spins or orbitals brings, so the crystal may be unstable against one.", "The values with spin–orbit coupling rest on a further run, with no atom moved. All the others leave it out.", "The hull is built from a list of measured and predicted phases of these elements, in the same method. Most of those were relaxed by a learned potential and then loosely by DFT, which in a few left the potential's cell as it was.", "In our tests the cohesive energies of 22 transition metals missed by 0.4 eV per atom on average, and a compound carries its elements' errors in proportion.", "The states at the Fermi level are averaged over about 0.1 eV.", "A label such as V1 counts that element's sites, in the structure's order.", "The formation energy is relative to bcc V, hcp Ru and fcc Ir.", "Our list of phases has no other structure of this formula, so none was compared."], "values": {"formation_energy_eV_per_atom": -0.309, "energy_above_hull_meV_per_atom": 6, "cohesive_energy_eV_per_atom": 6.41, "band_gap_eV": 0.0, "states_at_fermi_level_per_eV_per_atom": 0.66, "unenhanced_sommerfeld_coefficient_mJ_per_K2_per_mol_of_atoms": 1.55, "density_g_per_cm3": 13.64, "volume_Å3_per_atom": 13.55, "magnetic_order": "none", "formation_energy_with_spin_orbit_eV_per_atom": -0.311, "band_gap_with_spin_orbit_eV": 0.0, "states_at_fermi_level_with_spin_orbit_per_eV_per_atom": 0.66, "dimensions_of_bonding": 3, "is_polar": true, "nearest_neighbours_Å": {"V–Ru": 2.58, "V–Ir": 2.62}, "neighbours": {"V1": "7 Ru at 2.59 to 2.72 Å, 4 Ir at 2.62 to 2.73 Å and 1 V at 2.81 Å [anticuboctahedron]", "V2": "8 Ru at 2.58 to 2.73 Å, 3 Ir (1 at 2.62, 1 at 2.67 and 1 at 2.72 Å) and 1 V at 2.81 Å [anticuboctahedron]", "Ru1 and Ru3": "4 V at 2.58 to 2.72 Å, 5 Ru at 2.63 to 2.73 Å and 3 Ir at 2.64 to 2.74 Å [anticuboctahedron]", "Ru2": "4 V at 2.59 to 2.71 Å, 4 Ir at 2.64 to 2.73 Å and 4 Ru at 2.64 to 2.75 Å [anticuboctahedron]", "Ru4": "3 V (1 at 2.60, 1 at 2.72 and 1 at 2.73 Å), 6 Ru at 2.63 to 2.75 Å and 3 Ir (2 at 2.65 and 1 at 2.73 Å) [anticuboctahedron]", "Ir1": "3 V (1 at 2.62, 1 at 2.72 and 1 at 2.73 Å), 2 Ir at 2.64 Å and 7 Ru (2 at 2.64, 3 at 2.65 and 2 at 2.74 Å) [anticuboctahedron]", "Ir2": "4 V at 2.62 to 2.72 Å, 2 Ir at 2.64 Å and 6 Ru at 2.65 to 2.73 Å [anticuboctahedron]"}, "lowest_mixture_of_other_formulas": [{"formula": "VRuIr2", "space_group": "Amm2", "share_of_atoms": 0.5, "formation_energy_eV_per_atom": -0.437, "structure_is_from": "OQMD"}, {"formula": "V3Ru5", "space_group": "Pbam", "share_of_atoms": 0.333, "formation_energy_eV_per_atom": -0.29, "structure_is_by_analogy": true}, {"formula": "Ru", "share_of_atoms": 0.167}], "energy_above_that_mixture_meV_per_atom": 6}, "structure": {"cell": {"a": 5.068, "b": 5.083, "c": 5.385, "alpha": 106, "beta": 105.36, "gamma": 115.17}, "sites": [["V", "1a", 0, 0, 0], ["V", "1a", 0.4426, 0.9154, 0.3565], ["Ru", "1a", 0.0077, 0.9926, 0.4957], ["Ru", "1a", 0.4317, 0.922, 0.8523], ["Ru", "1a", 0.5052, 0.49, 0.4951], ["Ru", "1a", 0.9278, 0.4142, 0.3383], ["Ir", "1a", 0.5104, 0.5002, 0.0086], ["Ir", "1a", 0.9324, 0.4233, 0.8493]], "relaxed_in": "r²SCAN", "before_relaxation": {"source": "a calculated one from the Open Quantum Materials Database", "space_group": "P1", "cell": {"a": 5.089, "b": 5.106, "c": 5.408, "alpha": 105.99, "beta": 105.32, "gamma": 115.21}, "sites": [["V", "1a", 0, 0, 0], ["V", "1a", 0.44, 0.9143, 0.3537], ["Ru", "1a", 0.007, 0.9925, 0.4956], ["Ru", "1a", 0.4304, 0.9215, 0.8513], ["Ru", "1a", 0.5043, 0.4894, 0.4953], ["Ru", "1a", 0.9271, 0.4141, 0.3382], ["Ir", "1a", 0.5092, 0.5, 0.0081], ["Ir", "1a", 0.9314, 0.4227, 0.8486]]}}, "notes_on_the_results": {"notes": ["The relaxed crystal is itself among the listed phases, one from OQMD.", "No lower state came from starting with parallel or opposed spins."]}, "run_times": {"relaxation_and_ground_state": ["The learned potential PET-OMat, first guess at the structure, which DFT may not use (8 atoms): 17 s on 4 vCPUs (AMD EPYC).", "r²SCAN single point (8 atoms, 120 k-points, spin-polarised): 36 s on 4 vCPUs (AMD EPYC).", "r²SCAN relaxation (8 atoms, 392 k-points, 5 steps): 22 s on 16 vCPUs (AMD EPYC).", "r²SCAN single point, 11 runs: from 11 s (8 atoms, 448 k-points, light settings) to 60 s (16 atoms, 256 k-points, spin-polarised, light settings) on 16 vCPUs (AMD EPYC), summing to 6.2 min.", "r²SCAN single point with band energies (8 atoms, 448 k-points, bands at 1,063 k-points): 35 s on 16 vCPUs (AMD EPYC).", "r²SCAN single point with density of states (8 atoms, 6×6×6 k-mesh, 12×12×12 k-mesh for the density of states): 22 s on 16 vCPUs (AMD EPYC).", "r²SCAN+SOC single point with density of states (8 atoms, 6×6×6 k-mesh, 12×12×12 k-mesh for the density of states): 94 s on 16 vCPUs (AMD EPYC).", "Together these used 2.5 vCPU-hours."]}}